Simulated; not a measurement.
{"series": "The residual resistivity of amorphous Ti–Si–N with Ti:Si about 4:1", "what_changes": "the share of N", "about": "These values are gathered from the members' own records, and the series may have further members that aren't given here. A pair of members is compared in the methods that have both. The methods disagree on it if two put it in opposite orders, each by more than any stated margin, and it's otherwise too close to tell if one is within that margin. Signs are counted likewise. A percentage is null where the mean size is within the margin. Agreement between methods doesn't show that they're right.", "quantities": [{"quantity": "the residual resistivity, in µΩ·cm", "methods_and_checks": ["The Kubo–Greenwood formula on plane-wave DFT in VASP, with our own extrapolation from an added scattering rate η to none, in three glasses of about 140 atoms that a learned potential quenched, with their atoms at rest after relaxations by a learned potential and then PBEsol. The cells' scatter leaves a value unsure by several per cent or more, in all the methods alike, so close members' order is unsure. We haven't tested the size of the glass's cell, or the speed of its quench. This method missed its lab check on glasses. r²SCAN (or PBEsol, for one with moments) was off by a factor of 1.5 on average, where our limit for passing is 1.35, against the measured resistivities of 14 amorphous alloys of transition metals with Si, Al or N. It was too low for 12 of them, and sevenfold too low for the richest in Si. It also put two of Ti with Si in the wrong order, among three pairs that differ only in composition. All were of two elements, only one had N, and none had Cu, Ru, Rh, Ir, B, C, O or two transition metals."], "members": [{"member": "10.0 at.% N", "note": "Its Si atoms have on average 0.0 N within 2.2 Å. So fast a quench keeps much of the melt's chemical order, and a real film may have more such bonds, and another resistivity.", "r²SCAN": 201.0, "PBEsol": 186.0, "LDA": 182.0}, {"member": "25.0 at.% N", "note": "Its Si atoms have on average 0.0 N within 2.2 Å. So fast a quench keeps much of the melt's chemical order, and a real film may have more such bonds, and another resistivity.", "r²SCAN": 224.0, "PBEsol": 213.0, "LDA": 211.0}, {"member": "40.0 at.% N", "note": "Its Si atoms have on average 0.4 N within 2.2 Å. So fast a quench keeps much of the melt's chemical order, and a real film may have more such bonds, and another resistivity.", "r²SCAN": 259.0, "PBEsol": 244.0, "LDA": 242.0}], "agreement": {"margin": 10.0, "all methods": {"on_each_member's_sign": {"agree": 3, "disagree": 0}, "on_each_pair's_order": {"agree": 3, "disagree": 0}}, "PBEsol against r²SCAN": {"on_each_member's_sign": {"agree": 3, "disagree": 0}, "on_each_pair's_order": {"agree": 3, "disagree": 0}, "mean_difference": -13.7, "mean_absolute_difference_as_percent_of_the_mean_size": 6.0, "mean_absolute_difference_in_changes_between_members_as_percent_of_their_mean_size": 6.9}, "LDA against r²SCAN": {"on_each_member's_sign": {"agree": 3, "disagree": 0}, "on_each_pair's_order": {"agree": 3, "disagree": 0}, "mean_difference": -16.3, "mean_absolute_difference_as_percent_of_the_mean_size": 7.2, "mean_absolute_difference_in_changes_between_members_as_percent_of_their_mean_size": 10.3}}}]}